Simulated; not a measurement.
{"material": "amorphous Zr₀.₆Hf₀.₄O₂ on monolayer MoS₂", "family": "amorphous insulators on monolayer channels", "design": {"channel": "MoS2", "host": "Zr", "guest": "Hf", "share": 0.4, "nitrogen": 0}, "what": "one periodic stack of partly crystallised Zr₀.₆Hf₀.₄O₂ and monolayer MoS₂, with two interfaces", "formula": "Hf14Mo12Zr21H8O74S24", "method": "A stack is periodic, with one perfect trigonal prismatic sheet of 12 formula units between the two faces of a film of the insulator. The film was melted and quenched alone by the learned potential PET-MAD, with every mass set to 25 u, and four hydrogens on each face, which extra anions balance (two H₂O in an oxide). Restraints kept it within 21 Å, the anions apart, and each hydrogen on an anion near its face. That potential, with D3's dispersion, laid the sheet on the film and set the stack's height. Then r²SCAN+rVV10 relaxed its atoms for up to about eight steps at Γ, and r²SCAN at one other k-point lined up the sheet and the film's middle by the potentials at their atoms. The insulator's edges are medians over 6 cells of the glass alone, which PET-MAD quenched and r²SCAN relaxed. They are from PBE0 with 1/ε∞ of exact exchange, in one snapshot of PET-MAD's zero-point and 300 K vibrations. The sheet is cut from the 2H crystal, as r²SCAN+rVV10 relaxes that. Its edges are the free sheet's in HSE06, each moved as spin–orbit coupling moves r²SCAN's. The code is our DFT code, but for the crystal, the spin–orbit shifts and the glass's ε∞, which are VASP's.", "check_against_measurements": {"summary": "This method failed its check, against 20 barriers for holes by photoemission on MoS₂ and WS₂ of one or more layers. A change of insulator was 1.31 eV off (root mean square), where 0.5 was allowed and predicting no change gives 1.28. The values were 1.0 eV off, and the worst, one each of TiO₂ and ZnO, 2.5 eV. Three changes of channel on silica were 0.95 eV off, against 0.57. Six conduction edges by internal photoemission were from 0.4 eV too low to 1.4 eV too high. These figures are from before hydrogen was tethered to the anions in the melt. The channel's gap, which the barrier for electrons subtracts, is unchecked, as are the density, the permittivity and the bonds.", "properties": {}}, "caveats": ["The barriers rest on the dipoles of the film's faces, which the potential and the assumed amount of hydrogen set, and the standard errors leave that out. The potential feels no long-range field, and nothing keeps a film unpolarised. So a stack's barriers are for the film's middle, between faces whose own can differ by 2 eV. An insulator that is grown on a sheet may meet it quite differently, and its screening of the sheet's gap isn't included.", "A stack has a gap if r²SCAN gives it over 0.3 eV at its one k-point. The others are averaged in, and the mean is unsound if they are the majority.", "By our own rule, a cell is partly crystallised if its cations' strongest Bragg peak is over half a perfect crystal's. Glassy ones have 0.15 to 0.4 of it, and some lie between.", "The hybrid's gaps of these glasses can miss those of real films by about 2 eV either way. Silica's is 9.9 eV against a measured 8.9 (Afanas'ev and Stesmans, 2000).", "The quick quench leaves defects in some films, such as molecules of water, or silicon with under four anions."], "against_photoemission": "This very pair wasn't compared. In the check's ZrO₂ on monolayer MoS₂, the barrier for holes is 1.51 eV below one group's measured value. In the check's ZrO₂ on multilayer MoS₂, the barrier for holes is 0.23 eV above one group's measured value. Those two groups' measurements conflict by about 1.7 eV, once the calculated change with thickness is allowed for. This design may miss by another amount.", "this_stack": {"electron_barrier_ev": 1.901, "hole_barrier_ev": 1.644, "r2scan_gap_at_one_k_point_ev": 2.12}, "mean_of_all_stacks": {"electron_barrier_ev": 2.034, "hole_barrier_ev": 1.511, "percent_with_a_gap": 100.0}, "partly_crystallised": true, "strongest_bragg_peak_of_the_cations": 0.523, "closest_pair_across_without_hydrogen": {"atoms": "S–O", "angstrom": 3.1}, "hydrogens_on_no_anion": 0, "oxygens_with_two_or_more_hydrogens": 1, "quench_ps": 14.1, "structure_from_learned_potential": {"lattice_angstrom": [[11.0, 0.0, 0.0], [-5.5, 9.526, 0.0], [0.0, 0.0, 24.356]], "sites_fractional": [["Mo", 0.1616, 0.6631, 0.0535], ["S", 0.8288, 0.3302, 0.9902], ["S", 0.8289, 0.3299, 0.1177], ["Mo", 0.3282, 0.9963, 0.0538], ["S", 0.9941, 0.6627, 0.9901], ["S", 0.9954, 0.6632, 0.1176], ["Mo", 0.1619, 0.1631, 0.054], ["S", 0.8265, 0.828, 0.9907], ["S", 0.8286, 0.8301, 0.1181], ["Mo", 0.3287, 0.4961, 0.0539], ["S", 0.9951, 0.1627, 0.9901], ["S", 0.9951, 0.1633, 0.1176], ["Mo", 0.4952, 0.8293, 0.0533], ["S", 0.1627, 0.497, 0.9899], ["S", 0.1618, 0.4968, 0.1174], ["Mo", 0.495, 0.3292, 0.0546], ["S", 0.1616, 0.9964, 0.9904], ["S", 0.1618, 0.9965, 0.1176], ["Mo", 0.6612, 0.662, 0.0546], ["S", 0.329, 0.3294, 0.9903], ["S", 0.328, 0.3297, 0.118], ["Mo", 0.8283, 0.996, 0.0539], ["S", 0.4957, 0.662, 0.9899], ["S", 0.4944, 0.6632, 0.1178], ["Mo", 0.6621, 0.163, 0.054], ["S", 0.3285, 0.8301, 0.9897], ["S", 0.3287, 0.8301, 0.1165], ["Mo", 0.8285, 0.4961, 0.0542], ["S", 0.4949, 0.1629, 0.9908], ["S", 0.4949, 0.1622, 0.1179], ["Mo", 0.9946, 0.8292, 0.054], ["S", 0.6614, 0.4955, 0.9912], ["S", 0.6622, 0.496, 0.1184], ["Mo", 0.9952, 0.3296, 0.0537], ["S", 0.6624, 0.9967, 0.9898], ["S", 0.6613, 0.9959, 0.1175], ["O", 0.6794, 0.0628, 0.3861], ["Hf", 0.9065, 0.7037, 0.7016], ["O", 0.0237, 0.7793, 0.4104], ["O", 0.0698, 0.3547, 0.5252], ["Zr", 0.7951, 0.6864, 0.4185], ["O", 0.6324, 0.302, 0.8717], ["O", 0.4235, 0.927, 0.7265], ["O", 0.5294, 0.8797, 0.4614], ["O", 0.2265, 0.5975, 0.6619], ["Hf", 0.0438, 0.5902, 0.409], ["Zr", 0.9065, 0.3951, 0.6939], ["O", 0.4574, 0.1835, 0.7534], ["O", 0.2655, 0.6848, 0.4138], ["Hf", 0.7483, 0.9658, 0.44], ["Zr", 0.8703, 0.581, 0.5735], ["O", 0.2174, 0.4417, 0.7629], ["Zr", 0.5186, 0.5111, 0.5586], ["Zr", 0.8511, 0.2319, 0.5494], ["O", 0.0737, 0.1034, 0.5111], ["O", 0.2405, 0.3874, 0.617], ["O", 0.0563, 0.4043, 0.415], ["Zr", 0.891, 0.8939, 0.8039], ["O", 0.8765, 0.8724, 0.4671], ["Zr", 0.2885, 0.741, 0.3208], ["O", 0.2858, 0.7, 0.7843], ["O", 0.2544, 0.8806, 0.6414], ["O", 0.9436, 0.132, 0.4161], ["O", 0.0151, 0.597, 0.7192], ["Zr", 0.4627, 0.0033, 0.4184], ["O", 0.4331, 0.6747, 0.34], ["O", 0.4939, 0.6013, 0.6271], ["O", 0.0834, 0.6279, 0.331], ["Zr", 0.9794, 0.0881, 0.6897], ["O", 0.3716, 0.9349, 0.3487], ["Hf", 0.8974, 0.9048, 0.5537], ["Hf", 0.1659, 0.5228, 0.5835], ["O", 0.9151, 0.2631, 0.3016], ["O", 0.722, 0.6127, 0.5385], ["O", 0.5329, 0.321, 0.509], ["Hf", 0.2267, 0.7439, 0.7133], ["O", 0.4402, 0.7535, 0.8665], ["O", 0.7893, 0.2335, 0.4705], ["O", 0.3211, 0.344, 0.5169], ["O", 0.7033, 0.2486, 0.7077], ["O", 0.6845, 0.8068, 0.8047], ["O", 0.3175, 0.751, 0.2429], ["O", 0.6211, 0.4898, 0.4261], ["O", 0.8903, 0.5709, 0.4735], ["O", 0.1345, 0.8671, 0.7324], ["O", 0.3199, 0.719, 0.553], ["O", 0.6809, 0.4367, 0.7679], ["O", 0.8366, 0.4202, 0.3873], ["Hf", 0.6563, 0.7824, 0.6704], ["O", 0.121, 0.3916, 0.8641], ["O", 0.4493, 0.4184, 0.7241], ["O", 0.6531, 0.7638, 0.4105], ["O", 0.3074, 0.0981, 0.568], ["O", 0.7043, 0.5669, 0.8671], ["O", 0.4955, 0.6916, 0.7298], ["O", 0.8846, 0.8824, 0.7096], ["O", 0.6881, 0.1416, 0.6028], ["O", 0.9698, 0.929, 0.8765], ["O", 0.6204, 0.0518, 0.8089], ["O", 0.2845, 0.9431, 0.4677], ["O", 0.0631, 0.8677, 0.5329], ["O", 0.5257, 0.2083, 0.4181], ["Zr", 0.3006, 0.556, 0.8386], ["O", 0.003, 0.1033, 0.7789], ["O", 0.2244, 0.1622, 0.4224], ["Zr", 0.5378, 0.843, 0.5524], ["Zr", 0.4356, 0.6599, 0.4287], ["Zr", 0.5829, 0.3618, 0.6925], ["O", 0.9776, 0.0807, 0.6049], ["Hf", 0.8656, 0.2529, 0.378], ["Hf", 0.0326, 0.2968, 0.7946], ["Zr", 0.112, 0.9585, 0.4555], ["O", 0.876, 0.3352, 0.7871], ["O", 0.7718, 0.0113, 0.5219], ["Zr", 0.1997, 0.1977, 0.5802], ["Hf", 0.5294, 0.1944, 0.5726], ["O", 0.5216, 0.3679, 0.612], ["Zr", 0.1287, 0.2869, 0.4551], ["O", 0.4488, 0.5102, 0.8316], ["O", 0.7086, 0.8226, 0.59], ["O", 0.9144, 0.7621, 0.6192], ["O", 0.8632, 0.7076, 0.7847], ["O", 0.8031, 0.495, 0.6542], ["Zr", 0.721, 0.3767, 0.4622], ["Zr", 0.5113, 0.8462, 0.7969], ["O", 0.8054, 0.6964, 0.3385], ["Hf", 0.5942, 0.0407, 0.6751], ["Zr", 0.3397, 0.4975, 0.6905], ["Hf", 0.6549, 0.2442, 0.7967], ["Hf", 0.3003, 0.0451, 0.7025], ["Hf", 0.2461, 0.8669, 0.5595], ["O", 0.0758, 0.6454, 0.5664], ["O", 0.9642, 0.3883, 0.6131], ["Zr", 0.4214, 0.3188, 0.442], ["O", 0.4666, 0.9925, 0.5473], ["O", 0.7467, 0.9996, 0.6954], ["O", 0.4786, 0.1451, 0.6531], ["O", 0.188, 0.1318, 0.672], ["Zr", 0.6167, 0.5822, 0.7847], ["O", 0.7548, 0.3612, 0.5488], ["O", 0.3312, 0.4444, 0.4225], ["O", 0.6916, 0.6259, 0.6995], ["O", 0.4929, 0.6516, 0.5096], ["O", 0.0001, 0.2762, 0.7052], ["O", 0.5221, 0.8574, 0.6354], ["H", 0.9522, 0.3323, 0.2732], ["H", 0.8809, 0.6939, 0.3196], ["H", 0.3288, 0.7653, 0.204], ["H", 0.5124, 0.6906, 0.3182], ["H", 0.0304, 0.9553, 0.9079], ["H", 0.666, 0.465, 0.8756], ["H", 0.8024, 0.6008, 0.8591], ["H", 0.6044, 0.2466, 0.9048]]}, "structure_after_r2scan": {"lattice_angstrom": [[11.0, 0.0, 0.0], [-5.5, 9.526, 0.0], [0.0, 0.0, 24.356]], "sites_fractional": [["Mo", 0.1201, 0.6242, 0.0524], ["S", 0.7886, 0.2914, 0.9884], ["S", 0.7872, 0.2908, 0.1166], ["Mo", 0.2884, 0.9581, 0.0523], ["S", 0.9533, 0.624, 0.988], ["S", 0.9536, 0.6243, 0.1166], ["Mo", 0.1208, 0.1251, 0.0526], ["S", 0.7866, 0.7904, 0.988], ["S", 0.7872, 0.7911, 0.1164], ["Mo", 0.2874, 0.458, 0.0526], ["S", 0.9546, 0.1252, 0.9882], ["S", 0.9537, 0.1239, 0.1166], ["Mo", 0.4546, 0.7909, 0.0515], ["S", 0.1206, 0.4581, 0.9888], ["S", 0.1208, 0.4583, 0.1169], ["Mo", 0.4538, 0.291, 0.0528], ["S", 0.1217, 0.9581, 0.9893], ["S", 0.1209, 0.9575, 0.1164], ["Mo", 0.6205, 0.6244, 0.0524], ["S", 0.2875, 0.2914, 0.9884], ["S", 0.2873, 0.2914, 0.1168], ["Mo", 0.7876, 0.9576, 0.0521], ["S", 0.4536, 0.6233, 0.9877], ["S", 0.4543, 0.6252, 0.1163], ["Mo", 0.6214, 0.1243, 0.0523], ["S", 0.287, 0.7906, 0.9878], ["S", 0.2881, 0.7911, 0.1152], ["Mo", 0.7872, 0.4575, 0.0525], ["S", 0.4549, 0.1252, 0.9883], ["S", 0.4547, 0.1241, 0.1166], ["Mo", 0.9533, 0.7905, 0.0523], ["S", 0.6197, 0.4571, 0.9889], ["S", 0.6207, 0.4579, 0.1167], ["Mo", 0.9544, 0.2912, 0.0527], ["S", 0.6214, 0.958, 0.9876], ["S", 0.6206, 0.9571, 0.116], ["O", 0.6918, 0.0755, 0.3884], ["Hf", 0.9195, 0.7163, 0.7019], ["O", 0.0348, 0.7897, 0.4121], ["O", 0.0842, 0.3679, 0.5257], ["Zr", 0.8082, 0.6976, 0.4193], ["O", 0.6349, 0.3066, 0.8721], ["O", 0.436, 0.9403, 0.7268], ["O", 0.5433, 0.8901, 0.4624], ["O", 0.238, 0.6076, 0.6626], ["Hf", 0.0566, 0.6014, 0.4098], ["Zr", 0.9206, 0.4089, 0.6947], ["O", 0.4729, 0.1972, 0.7537], ["O", 0.2777, 0.6951, 0.4151], ["Hf", 0.7623, 0.9772, 0.4407], ["Zr", 0.8834, 0.5941, 0.5735], ["O", 0.2297, 0.4519, 0.7634], ["Zr", 0.5296, 0.5222, 0.5591], ["Zr", 0.8655, 0.2442, 0.5503], ["O", 0.0877, 0.1156, 0.5119], ["O", 0.256, 0.401, 0.6171], ["O", 0.0707, 0.4161, 0.4152], ["Zr", 0.9018, 0.9047, 0.8044], ["O", 0.8898, 0.8844, 0.4677], ["Zr", 0.3019, 0.7571, 0.3218], ["O", 0.2997, 0.7113, 0.7829], ["O", 0.2691, 0.8938, 0.6418], ["O", 0.9569, 0.143, 0.4167], ["O", 0.0289, 0.611, 0.7191], ["Zr", 0.4769, 0.0159, 0.421], ["O", 0.4488, 0.6937, 0.3404], ["O", 0.5072, 0.6151, 0.6274], ["O", 0.0976, 0.6449, 0.3324], ["Zr", 0.9935, 0.1008, 0.6908], ["O", 0.3836, 0.9484, 0.3516], ["Hf", 0.9112, 0.9196, 0.5542], ["Hf", 0.1782, 0.5345, 0.5842], ["O", 0.9237, 0.2674, 0.3035], ["O", 0.7329, 0.6219, 0.5384], ["O", 0.5456, 0.3333, 0.5101], ["Hf", 0.2399, 0.7573, 0.7127], ["O", 0.4518, 0.7682, 0.866], ["O", 0.8057, 0.2482, 0.4715], ["O", 0.3338, 0.3558, 0.517], ["O", 0.7174, 0.2615, 0.7079], ["O", 0.6955, 0.8167, 0.8047], ["O", 0.3317, 0.7768, 0.2439], ["O", 0.6352, 0.501, 0.427], ["O", 0.9054, 0.5829, 0.4758], ["O", 0.1482, 0.8813, 0.7325], ["O", 0.333, 0.7314, 0.5546], ["O", 0.6969, 0.4503, 0.7674], ["O", 0.8509, 0.4326, 0.3891], ["Hf", 0.6703, 0.795, 0.6704], ["O", 0.1345, 0.4046, 0.8643], ["O", 0.4641, 0.4321, 0.7248], ["O", 0.6669, 0.7751, 0.4109], ["O", 0.3204, 0.1098, 0.5686], ["O", 0.7178, 0.5776, 0.8678], ["O", 0.509, 0.7036, 0.7297], ["O", 0.8981, 0.8945, 0.7105], ["O", 0.7009, 0.1518, 0.6032], ["O", 0.974, 0.9337, 0.8783], ["O", 0.6366, 0.0655, 0.8056], ["O", 0.2955, 0.953, 0.4694], ["O", 0.0747, 0.8795, 0.5338], ["O", 0.5409, 0.2205, 0.4202], ["Zr", 0.3135, 0.5683, 0.8381], ["O", 0.0146, 0.1147, 0.7798], ["O", 0.2378, 0.1744, 0.4233], ["Zr", 0.5494, 0.8538, 0.5534], ["Zr", 0.4492, 0.6715, 0.429], ["Zr", 0.5979, 0.376, 0.6924], ["O", 0.9916, 0.0943, 0.6059], ["Hf", 0.8788, 0.2645, 0.3795], ["Hf", 0.0449, 0.3086, 0.7953], ["Zr", 0.1242, 0.9707, 0.4564], ["O", 0.8903, 0.3502, 0.7875], ["O", 0.7876, 0.0247, 0.5222], ["Zr", 0.214, 0.2106, 0.581], ["Hf", 0.5425, 0.2055, 0.5732], ["O", 0.5292, 0.3775, 0.6128], ["Zr", 0.1427, 0.2991, 0.4554], ["O", 0.4622, 0.5237, 0.8319], ["O", 0.7213, 0.8346, 0.5899], ["O", 0.9252, 0.7738, 0.6195], ["O", 0.8751, 0.719, 0.785], ["O", 0.8159, 0.5074, 0.6546], ["Zr", 0.7347, 0.3894, 0.4639], ["Zr", 0.5242, 0.8586, 0.7962], ["O", 0.8189, 0.7049, 0.3392], ["Hf", 0.6088, 0.0534, 0.6758], ["Zr", 0.3532, 0.5098, 0.6908], ["Hf", 0.6685, 0.2576, 0.7968], ["Hf", 0.315, 0.059, 0.7032], ["Hf", 0.2582, 0.8793, 0.5598], ["O", 0.0894, 0.6591, 0.5679], ["O", 0.9773, 0.4008, 0.6137], ["Zr", 0.4353, 0.3305, 0.4428], ["O", 0.4805, 0.0057, 0.5466], ["O", 0.7612, 0.012, 0.6955], ["O", 0.4927, 0.1571, 0.6535], ["O", 0.2023, 0.1457, 0.6725], ["Zr", 0.6292, 0.5933, 0.7847], ["O", 0.7669, 0.3723, 0.5502], ["O", 0.3449, 0.4564, 0.4227], ["O", 0.7044, 0.6379, 0.6995], ["O", 0.5043, 0.6623, 0.5101], ["O", 0.0128, 0.2883, 0.7059], ["O", 0.5349, 0.8701, 0.6363], ["H", 0.9487, 0.307, 0.2676], ["H", 0.8974, 0.7086, 0.32], ["H", 0.3255, 0.7798, 0.2047], ["H", 0.5315, 0.7157, 0.3194], ["H", 0.0437, 0.954, 0.9061], ["H", 0.6778, 0.4762, 0.8768], ["H", 0.8155, 0.6114, 0.8588], ["H", 0.5848, 0.2447, 0.9021]]}, "definitions": "The barrier for holes is the channel's valence edge less the insulator's, and that for electrons is the insulator's conduction edge less the channel's. By our own rule, the glass's valence edge passes over one filled level for every 20 anions, which in oxides usually puts it 0.2 to 0.7 eV under the highest, and with nitrogen can put it further. Its conduction edge passes over up to as many empty levels that are spread over fewer than ten atoms.", "run_times": ["r²SCAN and HSE06 on the channel in our DFT code, 2 runs (3 to 12 atoms): 8 to 30 s each on 16 vCPUs (AMD EPYC, Intel Xeon).", "melt, quench and vibrations of the glass with PET-MAD, 6 runs (99 atoms): 1,718 to 1,877 s each on 4 vCPUs (AMD EPYC).", "r²SCAN relaxation of the glass in our DFT code, 6 runs (99 atoms): 141 to 843 s each on 16 vCPUs (AMD EPYC, Intel Xeon).", "levels of the glass in our DFT code, once with HSE06 and twice with dielectric-dependent PBE0, 6 runs (99 atoms): 269 to 452 s each on 16 vCPUs (AMD EPYC).", "melt and quench of the film with PET-MAD, 16 runs (117 atoms): 1,356 to 2,166 s each on 4 vCPUs (AMD EPYC).", "relaxation of the sheet on the film with PET-MAD and D3, 16 runs (153 atoms): 486 to 615 s each on 4 vCPUs (AMD EPYC).", "r²SCAN+rVV10 relaxation of the stack in our DFT code, 16 runs (153 atoms): 66 to 171 s each on 16 vCPUs (AMD EPYC, Intel Xeon)."]}